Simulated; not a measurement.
{"formula": "SrRuCuGe2", "space_group": "I-4m2", "property": "Mössbauer parameters", "of": {"nucleus": "99Ru"}, "method": {"name": "r²SCAN", "program": "dft", "known_error": "In our tests its isomer shifts missed 11 measured ones by 0.06 mm/s on average, of a range of 1.9."}, "notes": ["The parameters are for atoms at rest. Velocities are for the γ ray of 89.4 keV. The coupling is eQVzz, for the excited level's tabulated quadrupole moment Q of +231 mb (Stone, IAEA, INDC(NDS)-0833, 2021).", "The isomer shift is against Ru metal, from the density at the nucleus by a straight line that is fitted to the measured shifts of 11 sites. Four of those are complex ions, which we calculated in salts of our own choice. We haven't compared this nucleus's calculated couplings with measured ones."], "values": {"sites": {"Ru": {"isomer_shift_mm_per_s": -0.41, "quadrupole_coupling_mm_per_s": -0.44, "Vzz_1e21_V_per_m2": -5.7, "asymmetry": 0, "Vzz_axis": "along c"}}}, "structure": {"cell": {"a": 4.119, "c": 11.206}, "sites": [["Sr", "2a", 0, 0, 0], ["Ru", "2c", 0, 0.5, 0.25], ["Cu", "2d", 0, 0.5, 0.75], ["Ge", "4e", 0, 0, 0.3673]], "relaxed_in": "r²SCAN", "starting_structure": "a calculated one from the Open Quantum Materials Database"}, "ground_state": {"method": "r²SCAN", "program": "dft", "energy_above_hull_meV_per_atom": 81, "magnetic_order": "none"}, "notes_on_the_results": {"notes": ["By Löwdin's projections, Ru's d orbitals hold 7.51 electrons, and dxy + dx²−y² − (dxz + dyz)/2 − dz² is −0.11, with z along the axis of Vzz. These counts move charge from anions to cations, so they compare only between sites with like neighbours, and to about 0.03 electron. A positive imbalance makes Vzz more positive, but uneven p orbitals, which aren't counted, often outweigh it."]}, "run_times": {"this_property": ["r²SCAN single point with electric field gradients, 2 runs (5 atoms): 25 s (1,944 k-points) and 2.0 min (4,000 k-points) on 4 vCPUs.", "r²SCAN single point (5 atoms, 864 k-points): 35 s on 4 vCPUs (Intel Xeon).", "Together these used 12 vCPU-minutes."]}}